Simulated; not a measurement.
{"formula": "RaSr2Sb2", "space_group": "P-3m1", "property": "Mössbauer parameters", "of": {"nucleus": "121Sb"}, "method": {"name": "r²SCAN+rVV10", "program": "dft", "known_error": "In our tests its isomer shifts missed 16 measured ones by 0.5 mm/s on average, and its quadrupole couplings missed 83 measured ones of various elements, three of them Sb's, by 10% in the median."}, "notes": ["The parameters are for atoms at rest. Velocities are for the γ ray of 37.13 keV. The coupling is eQVzz, for the ground level's tabulated quadrupole moment Q of −543 mb (Stone, IAEA, INDC(NDS)-0833, 2021).", "The isomer shift is against InSb, from the density at the nucleus by a straight line that is fitted to the measured shifts of 16 sites. In our tests that line put InSb itself at +0.47 mm/s, and not at zero. How well it ranks similar crystals hasn't been tested.", "Spin–orbit coupling is left out, which can move the gradients at and beside Sb. In our tests it moved some heavy elements' by next to nothing, and Bi's in Bi₂Se₃ by over half.", "The remaining notes are on the crystal's structure and ground state.", "Nearly all the compounds of Ra from which the hull is built are copies of like elements' compounds, so a missing competing phase is likelier than usual.", "The gap in r²SCAN+rVV10 is typically 20 to 30% too narrow, by our tests."], "values": {"sites": {"Sb": {"isomer_shift_mm_per_s": 1.32, "quadrupole_coupling_mm_per_s": -0.86, "Vzz_1e21_V_per_m2": 1.97, "asymmetry": 0, "Vzz_axis": "along c (towards a neighbouring Sr)"}}}, "structure": {"cell": {"a": 5.447, "c": 8.529}, "sites": [["Ra", "1a", 0, 0, 0], ["Sr", "2d", "1/3", "2/3", 0.3556], ["Sb", "2d", "1/3", "2/3", 0.7557]], "relaxed_in": "r²SCAN+rVV10", "starting_structure": "a guess, made by putting other elements into another crystal's structure, with its cell estimated from like compounds, by learned potentials and a fit to DFT's volumes"}, "ground_state": {"method": "r²SCAN+rVV10", "program": "dft", "energy_above_hull_meV_per_atom": 0, "magnetic_order": "none"}, "notes_on_the_results": {"notes": ["By Löwdin's projections, Sb's valence shell holds 1.49 s and 4.10 p electrons, of which the p orbital along the axis of Vzz holds 1.36 electrons, and the two across it 1.37 each on average. These counts move charge from anions to cations, so they compare only between sites with like neighbours, and to about 0.03 electron. In our tests an imbalance of under 0.2 electron followed the gradient poorly. In a few test crystals an s electron was worth about −19 mm/s of shift, and a p electron +1."]}, "run_times": {"this_property": ["r²SCAN+rVV10 single point with electric field gradients (5 atoms, 240 k-points): 17 s on 4 vCPUs (Intel Xeon).", "r²SCAN+rVV10 single point (5 atoms, 240 k-points): 34 s on 4 vCPUs (Intel Xeon).", "Together these used 3.4 vCPU-minutes."]}}